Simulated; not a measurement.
{"series": "Capture at the levels of Rh_Al in α-Al₂O₃", "what_changes": "the charge", "about": "These values are gathered from the members' own records, and the series may have further members that aren't given here. A pair of members is compared in the methods that have both. The methods disagree on it if two put it in opposite orders, each by more than any stated margin, and it's otherwise too close to tell if one is within that margin. Signs are counted likewise. A percentage is null where the mean size is within the margin. Agreement between methods doesn't show that they're right.", "quantities": [{"quantity": "the level above the valence band, in eV", "methods_and_checks": ["DFT, in supercells of 120 to 224 sites, with the screened hybrid HSE06, r²SCAN with 1/ε∞ of exact exchange (DD-r²SCAN), the middle-range hybrid HISS and plain r²SCAN. Each has its own band edges and its own curves, along the line between the two charges' minima. A small v is a vacancy. HSE06's levels passed their lab check, missing 55 measured ones, mostly in Si, Ge and GaN, by 0.13 eV on average (10% of the gap), while HISS's and r²SCAN's failed it. HSE06's differences within a host missed by 0.14 eV, nearly their own mean size, its only three in oxides were about 0.4 eV too shallow, and no gate oxide or silicon nitride was checked."], "members": [{"member": "(+2/+1)", "HSE06": 0.36, "DD-r²SCAN": 1.08, "HISS": 0.54, "r²SCAN": 0.01}, {"member": "(+1/0)", "HSE06": 1.6, "DD-r²SCAN": 2.43, "HISS": 1.96}, {"member": "(0/-1)", "HSE06": 5.34, "DD-r²SCAN": 6.15, "HISS": 5.81, "r²SCAN": 4.66}, {"member": "(-1/-2)", "note": "Its own record has further notes.", "HSE06": 6.17, "DD-r²SCAN": 6.98, "HISS": 6.77, "r²SCAN": 5.37}, {"member": "(-2/-3)", "note": "-3 is never the stable charge. Its own record has further notes.", "HSE06": 7.95, "DD-r²SCAN": 9.36, "HISS": 8.91, "r²SCAN": 7.15}, {"member": "(-3/-4)", "note": "-3 is never the stable charge. Its own record has further notes.", "HSE06": 7.38, "DD-r²SCAN": 8.74, "HISS": 8.35, "r²SCAN": 6.51}]}, {"quantity": "the mean of the two charges' relaxation energies, in eV", "methods_and_checks": ["DFT, in supercells of 120 to 224 sites, with the screened hybrid HSE06, r²SCAN with 1/ε∞ of exact exchange (DD-r²SCAN), the middle-range hybrid HISS and plain r²SCAN. Each has its own band edges and its own curves, along the line between the two charges' minima. A small v is a vacancy. These missed their lab check: 20 in HSE06, mostly in GaN, were too large by 0.17 eV on average (53% of their mean), as an offset and not a factor, though changes within a host were good to 28%."], "members": [{"member": "(+2/+1)", "note": "r²SCAN's rests on an extended curve.", "HSE06": 0.91, "DD-r²SCAN": 1.03, "HISS": 1.04}, {"member": "(+1/0)", "HISS": 1.01, "r²SCAN": 0.88}, {"member": "(0/-1)", "HSE06": 1.58, "DD-r²SCAN": 1.67, "HISS": 1.68, "r²SCAN": 1.49}, {"member": "(-1/-2)", "note": "Its own record has further notes.", "HSE06": 1.64, "DD-r²SCAN": 1.73, "HISS": 1.74, "r²SCAN": 1.56}, {"member": "(-2/-3)", "note": "-3 is never the stable charge. Its own record has further notes. HSE06's and r²SCAN's rest on an extended curve.", "HSE06": 2.5, "DD-r²SCAN": 2.55, "HISS": 2.5}, {"member": "(-3/-4)", "note": "-3 is never the stable charge. Its own record has further notes.", "HSE06": 1.71, "DD-r²SCAN": 1.85, "HISS": 1.84, "r²SCAN": 1.66}]}, {"quantity": "the classical barrier to capturing an electron, in eV, where the level is in the gap and the curves give one under 2.5", "methods_and_checks": ["DFT, in supercells of 120 to 224 sites, with the screened hybrid HSE06, r²SCAN with 1/ε∞ of exact exchange (DD-r²SCAN), the middle-range hybrid HISS and plain r²SCAN. Each has its own band edges and its own curves, along the line between the two charges' minima. A small v is a vacancy. These missed their lab check: half of 16 in HSE06 were 0.12 to 2.3 eV where the measured activation energy is under 0.09, so a high one doesn't show that the real capture is slow."], "members": [{"member": "(+2/+1)", "note": "HSE06's is over 2.5."}, {"member": "(+1/0)", "note": "HSE06's is over 2.5."}, {"member": "(0/-1)", "note": "HSE06's, DD-r²SCAN's, HISS's and r²SCAN's rest on an extended curve."}, {"member": "(-1/-2)", "note": "Its own record has further notes.", "HSE06": 0.01, "r²SCAN": 0.01}, {"member": "(-2/-3)", "note": "-3 is never the stable charge. Its own record has further notes."}, {"member": "(-3/-4)", "note": "-3 is never the stable charge. Its own record has further notes.", "DD-r²SCAN": 0.04}]}, {"quantity": "the classical barrier to capturing a hole, in eV, where the level is in the gap and the curves give one under 2.5", "methods_and_checks": ["DFT, in supercells of 120 to 224 sites, with the screened hybrid HSE06, r²SCAN with 1/ε∞ of exact exchange (DD-r²SCAN), the middle-range hybrid HISS and plain r²SCAN. Each has its own band edges and its own curves, along the line between the two charges' minima. A small v is a vacancy. These missed their lab check: half of 16 in HSE06 were 0.12 to 2.3 eV where the measured activation energy is under 0.09, so a high one doesn't show that the real capture is slow."], "members": [{"member": "(+2/+1)", "note": "DD-r²SCAN's rests on an extended curve.", "HSE06": 0.08, "DD-r²SCAN": 0.0, "HISS": 0.06}, {"member": "(+1/0)", "note": "r²SCAN's rests on an extended curve.", "r²SCAN": 0.02}, {"member": "(0/-1)", "note": "HSE06's is over 2.5."}, {"member": "(-1/-2)", "note": "Its own record has further notes. HSE06's is over 2.5."}, {"member": "(-2/-3)", "note": "-3 is never the stable charge. Its own record has further notes. HSE06's is over 2.5."}, {"member": "(-3/-4)", "note": "-3 is never the stable charge. Its own record has further notes. HSE06's is over 2.5."}]}]}